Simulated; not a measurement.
{"formula": "CuMnHfS4", "space_group": "Imma", "property": "plasma frequency and Fermi velocity", "method": {"name": "r²SCAN", "program": "The DFT code and BoltzTraP2 26.3.1", "known_error": "In our tests on 28 metals, its plasma frequencies missed the measured ones by 13% in the median and were mostly too high, most of all in the magnets Fe and FeSn, at 1.7 and 2.6 times the measured."}, "notes": ["BoltzTraP2 interpolated the bands from 595 irreducible k-points. The sums over the Fermi surface are at 300 K, without spin–orbit coupling. The plasma frequency is Drude's, unscreened. All electrons are taken to have one mean free path λ, which isn't calculated. Correlations that make electrons heavier are left out.", "These are the figures of the magnetic order that is given, and can change much with that order.", "The remaining notes are on the crystal's structure and ground state.", "r²SCAN can give a metal moments that are too large, or that the real one lacks, and can choose the wrong order."], "caution": "Some of these results are doubtful; see the notes after them.", "values": {"plasma_frequency_eV": 0.46, "rms_fermi_velocity_1e5_m_per_s": 1.56, "resistivity_times_mean_free_path_1e-16_ohm_m2": 412, "lowest_plasma_frequency_eV": 0.29, "highest_plasma_frequency_eV": 0.62, "resistivity_times_mean_free_path_along_best_axis_1e-16_ohm_m2": 241, "resistivity_times_mean_free_path_along_worst_axis_1e-16_ohm_m2": 907}, "structure": {"cell": {"a": 7.162, "b": 7.097, "c": 10.498}, "sites": [["Cu", "4e", 0, 0.25, 0.6124], ["Mn", "4a", 0, 0, 0], ["Hf", "4c", 0.25, 0.25, 0.25], ["S", "8h", 0, 0.0014, 0.2506], ["S", "8i", 0.2308, 0.25, 1.005]], "relaxed_in": "r²SCAN", "starting_structure": "a calculated one, made by putting other elements into a structure from the Materials Project or the Crystallography Open Database and relaxing it with the learned potential PET-OMat"}, "ground_state": {"method": "r²SCAN", "program": "dft", "energy_above_hull_meV_per_atom": 2, "magnetic_order": "antiferromagnetic", "kind_of_order_is_decided_in_this_method": false}, "notes_on_the_results": {"notes": ["The plasma frequency is 0.62 eV along c, 0.39 along b and 0.29 along a, with a root mean square of 0.46. On their own k-mesh, these sums have 0.063 states per eV and atom at the Fermi level.", "The resistivity times λ is 241 × 10⁻¹⁶ Ω m² along c, 494 along b and 907 along a, with a harmonic mean of 412.", "In this method it has few carriers, whose number rests on a slight overlap of the bands, so these figures are only rough.", "The remaining notes are on the crystal's structure and ground state.", "The magnetic order is undecided, since the lowest states are too close to rank with confidence.", "Against the structure on which the magnetic orders were first compared, the lowest one's relaxation strains the crystal by up to 3.2% and shifts atoms by up to 0.06 Å.", "The ground state's bands, in r²SCAN, touch or overlap only slightly, and that functional can close a real gap."]}, "run_times": {"this_property": ["r²SCAN single point with band energies, 6 runs (14 atoms, 7×7×7 k-mesh, spin-polarised): from 43 s (bands at 88 k-points) to 61 s (bands at 214 k-points) on 16 vCPUs (AMD EPYC), summing to 5.2 min.", "BoltzTraP2, band interpolation and Boltzmann transport, 3 runs (14 atoms, 12 bands): from 3 s (88 irreducible k-points) to 5 s (595 irreducible k-points) on 4 vCPUs, summing to 11 s.", "Together these used 84 vCPU-minutes."]}}